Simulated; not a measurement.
{"step": "Al(CH3)2Cl* → Al(CH3)2* + Cl*", "covered_by": "PF3*, 3 in the cell, or 3.0 a nm²", "face": "RhAl(110)", "about": "Part of a network of reactions for the thermal atomic layer deposition of RhAl on itself. The slab was cut from the crystal at rev-vdW-DF2's lattice (a = 2.990 Å), and is 6.4 Å thick, with its lowest 50% of atoms held and Al and Rh outermost. In rev-vdW-DF2 it had the lowest surface energy of 8 endings of 5 low-index faces that aren't polar, each in its smallest cell, at chemical potentials midway between those of the film's equilibria with its two neighbouring solids. In rev-vdW-DF2's tests of this slab with Cl, CO and an adatom, a finer k-mesh than the energies' moved an energy of adsorption by up to 0.04 eV (2.3%), a wider cell (where the site was the same) by 0.009 eV (0.5%), and more held layers by 0.06 eV (3.7%), where the percentages are of those energies' mean size.", "method": "Plane-wave PAW DFT in our DFT code. rev-vdW-DF2 made the structures and vibrations, from starts that learned potentials proposed, and r²SCAN+rVV10, optB88-vdW and RPBE are single points on those structures. optB88-vdW is close kin to rev-vdW-DF2, so their agreement shows little. RPBE has no dispersion, so it binds large fragments too weakly, to the slab and to each other. A star marks what is adsorbed. Energies are electronic, with no zero-point energy unless they say so. PET-MAD ran with D3 dispersion. The slab is Al32Rh32, with its lowest 32 atoms held, in a cell of 1.01 nm² by 25 Å, with a dipole correction. Its k-mesh is 2×2 shifted for structures and 3×3 for energies, which are extrapolated from a Gaussian smearing of 0.2 eV. Each energy had a search for lower electronic states. rev-vdW-DF2's also tested for a magnet, and the other methods have spin only where it found one. In a bond or a structure the slab's atoms are marked (s) and the layer's (l), and z is from the slab's highest atom under the layer alone. Atoms count as bonded within 1.22 times the sum of their covalent radii plus 0.1 Å, and hollows of different stacking aren't told apart. Wavenumbers are with the slab held still, so by the reduced mass the stretch of a bond to one of its atoms is too low, by up to about half where that atom is much the lighter. The layer is held still too, so the stretch of a heavy atom's bond to one of its light atoms can be several times too low. The layer's copies are spectators, and whatever the equation names is added to them. Every structure has that same count, which stay whole on the slab but are arranged anew, and its energy is taken against the layer alone, as its own search arranged it, which needn't be the lowest way. What is added can squeeze the spectators into the rest of a small cell, which can cost more than on a wide face at this coverage. Only a metal atom that is added, bare or in a complex, may bond to spectators, and not if one of its ligands is their like. Any other bond to one counts as another species, and so as another step. Whether such a layer would form, or last at a process's temperature, isn't tested here. Each reactant and product is at its lowest found, in a cell of its own with the whole layer. But Al(CH3)2Cl* was sought by landing the free molecule, so a lower form may lie behind a barrier. A path may pass through such a form, and the values still count from the given one.", "the_layer_alone_in_rev-vdW-DF2": {"copies_by_their_bonds": {"P to 1 Rh": 3}}, "search": "The learned potential PET-MAD began 18 scans and 40 guesses with the bonds half made, tried tops in 64 further arrangements of the spectators, and refined the lowest. DFT tried 4 of its lowest paths, and a lower one may exist. Moves between sites, of the spectators too, are taken to be faster than the step.", "known_errors": ["Against 15 barriers of small molecules on Ru, Rh, Ir and NiAl, derived from measurements (three are those of functionals that match molecular beams, one of them RPBE), the mean absolute error was 0.41 eV (46% of the mean size) in rev-vdW-DF2, 0.50 (55%) in r²SCAN+rVV10, 0.35 (39%) in optB88-vdW and 0.16 (18%) in RPBE. On average rev-vdW-DF2 put the 7 from the gas 0.56 eV (77%) too low, the 5 splittings on the surface 0.29 eV (31%) too low and the 3 recombinations 0.28 eV (22%) too high. In rev-vdW-DF2, 29 differences between them of over 0.2 eV (0.87 on average) were 58% off, and 86% had the right sign. So rev-vdW-DF2 missed our pass mark (0.2 eV and 25%, with differences under 50% off and 85% right in sign). RPBE met it. Trends between faces are barely tested. No measured case had a halogen, a precursor or a large ligand, or was on Mo or a silicide.", "In all 26 whole reactions that were checked against tabulated enthalpies (of metal halides, carbonyls and RuO₄), all four methods put the way from the gaseous precursor to the film too far uphill, by a mean 1.6 to 1.9 eV a molecule (47% to 57% of the mean size). Their spread doesn't show this error, and how it's shared among the steps is unknown.", "That check is of clean faces. Among spectators only two values were checked, water's binding among O on Ru and CO's barrier to burning among O on Rh (with 0.44 of a layer, against the measured 0.5), and the mean absolute error was 0.18 eV (20% of the mean size) in rev-vdW-DF2, 0.33 (37%) in r²SCAN+rVV10, 0.18 (21%) in optB88-vdW and 0.27 (30%) in RPBE. These are too few for a pass.", "A lower arrangement may exist. A fragment that is no step's reactant has seldom had such a start.", "Of 161 random states and tops on covered faces, a search twice as long from another seed found one lower by over 0.1 eV for 29 (18%), by 1.12 eV at most, and only a higher one for 25. It found one for 1 of the 2 that had none.", "In 14 random cases with no spin in the narrower cells, VASP's r²SCAN+rVV10 gave the saddles' heights over their two ends within 0.008 eV of this program's on average (1.0% of their mean size), and 0.04 eV at worst."], "outcome": "The top is a saddle that was converged on DFT's forces, with a negative curvature along its mode. DFT relaxations from its two sides gave the structures before and after it. Those could stop at 0.05 eV/Å, so either may be a shelf and no true minimum.", "top_above_the_reactants_eV": {"covered": {"rev-vdW-DF2": 0.24, "r²SCAN+rVV10": 0.28, "optB88-vdW": 0.17, "RPBE": 0.13, "range": "0.15 eV, 73% of their mean size (0.11 eV without RPBE)"}, "clean": {"rev-vdW-DF2": 0.09, "r²SCAN+rVV10": 0.03, "optB88-vdW": 0.12, "RPBE": 0.14}}, "top_above_the_free_molecule_eV": {"covered": {"rev-vdW-DF2": -1.16, "r²SCAN+rVV10": -1.44, "optB88-vdW": -1.23, "RPBE": 0.37, "range": "1.81 eV, 172% of their mean size (0.28 eV without RPBE)", "signs": "differ, but only by RPBE's"}, "clean": {"rev-vdW-DF2": -1.53, "r²SCAN+rVV10": -1.83, "optB88-vdW": -1.45, "RPBE": -0.42}}, "rise_of_the_top_from_the_clean_face_eV": {"rev-vdW-DF2": 0.37, "r²SCAN+rVV10": 0.39, "optB88-vdW": 0.22, "RPBE": 0.79, "range": "0.57 eV, 129% of their mean size (0.17 eV without RPBE)", "signs": "agree"}, "entrance": "PET-MAD pressed the molecule through the layer onto the slab and lifted it off in several ways, and DFT relaxed only the highest point of the lowest one or two, with the height of its centre held and springs that keep its bonds from stretching far, which can raise it. A point whose layer then moved by over 0.8 Å is passed over, so the easiest way in may be lower. It lay 4.8 Å from the slab, and at -0.26 eV against the free molecule in rev-vdW-DF2. So no clear barrier over the gas was seen, but the potential may hide one further in. The layer moved by up to 0.5 Å in that relaxation, so a point further in may lie higher.", "rates": {"about": "By transition-state theory, at kT/h over the highest in free energy of the top and the two sides, with no tunnelling, diffusion or count of equivalent paths. Where two fragments meet, a constant is per site, and is to be multiplied by both coverages. The adsorbate's atoms vibrate harmonically on a rigid slab, with imaginary modes and those under 50 cm⁻¹ raised to that, which understates the entropy of what is loosely bound. They leave out the layer's own vibrations and the entropy of its arrangements. The products apart have no energy here, so no rise to them is counted.", "°C": [200, 300, 400], "forward": {"rev-vdW-DF2_zero_point_change_to_the_top_eV": -0.03, "rev-vdW-DF2_prefactor_over_the_top_at_300_°C_per_s": "4.7e+12", "log10_rate_constant_per_s": {"rev-vdW-DF2": [10.4, 10.8, 11.1], "r²SCAN+rVV10": [9.9, 10.4, 10.8], "optB88-vdW": [11.1, 11.4, 11.6], "RPBE": [11.5, 11.7, 11.9], "range": [1.6, 1.3, 1.1], "range_without_RPBE": [1.2, 1.0, 0.8]}}, "from_the_gas": {"about": "Of an ideal gas that is trapped at every collision, and then either leaves or takes this step, on 15 sites a nm². It assumes a free way to where the path begins, which may be a ready hole in the layer, so the real chance may be orders of magnitude lower.", "collisions_per_site_and_s_at_10_Pa": [8400.0, 7600.0, 7000.0], "log10_chance_per_collision_if_the_way_in_is_free": {"rev-vdW-DF2": [0.0, 0.0, 0.0], "r²SCAN+rVV10": [0.0, 0.0, 0.0], "optB88-vdW": [0.0, 0.0, 0.0], "RPBE": [-10.6, -9.7, -9.1], "range": [10.6, 9.7, 9.1], "range_without_RPBE": [0.0, 0.0, 0.0]}}}, "in_rev-vdW-DF2": {"apart": {"Al(CH3)2Cl*": "Al to 2 Al and 2 Rh; C to 1 Rh; Cl to 1 Al", "Al(CH3)2*": "Al to 2 Al and 2 Rh; C to 1 Rh"}, "along_the_path": {"before": {"eV_against_the_top_on_the_structures_mesh": -0.11, "parting_Al1–Cl10_Å": 2.37, "bonded": "Al to 1 Rh; Cl to 1 Rh"}, "top": {"eV_against_the_top_on_the_structures_mesh": 0.0, "parting_Al1–Cl10_Å": 3.34, "bonded": "Al to 2 Al and 2 Rh; Cl to 1 Al and 1 Rh"}, "after": {"eV_against_the_top_on_the_structures_mesh": -0.01, "parting_Al1–Cl10_Å": 3.57, "bonded": "Al to 2 Al and 2 Rh; Cl to 1 Al and 1 Rh"}}, "at_the_top": {"bonds_to_the_slab_Å": {"Al1–Rh(s)": [2.57, 3.01], "Al1–Al(s)": [3.04, 3.12], "Cl10–Al(s)": [2.39], "Cl10–Rh(s)": [2.53]}, "own_bonds_Å": {"Al1–C2": 1.98, "Al1–C6": 1.97}, "bader_charge_e": -0.07, "bader_charges_e": {"Al1": 2.0, "C2": -0.71, "C6": -0.72, "Cl10": -0.66}, "work_function_eV": {"the_layer_alone": 5.28, "with_it": 5.26}, "wavenumbers_cm-1": "22 79 87 113 122 141 150 173 191 217 226 274 552 565 583 616 654 704 1161 1172 1386 1393 1400 1410 2921 2929 2994 2996 3015 3036", "to_the_nearest_spectators_Å": ["H7–F(l) 2.35", "Cl10–P(l) 3.49", "Cl10–P(l) 3.91"], "structure_Å": "Al1 0.00 0.00 2.13; C2 1.47 -0.66 3.27; H3 2.34 -1.14 2.82; H4 1.05 -1.33 4.03; H5 1.84 0.24 3.80; C6 -1.41 0.77 3.27; H7 -2.03 1.55 2.81; H8 -0.91 1.22 4.14; H9 -2.08 -0.02 3.64; Cl10 1.01 3.18 1.99; Al(s) -2.05 0.90 -0.04; Al(s) 1.41 -1.56 -0.06; Rh(s) -1.17 -1.51 -0.20; Rh(s) 0.51 0.81 -0.26; Al(s) -0.35 3.27 0.02; Rh(s) 2.29 3.23 -0.19; F(l) -4.31 2.05 3.04; P(l) -1.54 5.55 2.15; P(l) 3.91 5.80 2.19"}}, "notes": ["In RPBE the reactant lies above the free molecule at this structure, so barriers and rates from that state mean little there."], "doubts": ["Some of these results are doubtful; see the notes after them."], "notes_on_the_results": {"doubts": ["On a rigid slab the saddle has no imaginary mode, so its lowest one is left out of the rates."]}, "run_times": ["a search for a fragment's layers with the learned potential PET-MAD (96 atoms): 1,509 s on 16 vCPUs (AMD EPYC).", "anneals by molecular dynamics, and relaxations with a learned potential, and not DFT (76 atoms): 101 s on one shared H100.", "relaxations with a learned potential, and not DFT (76 atoms): 2 s on one shared H100.", "rev-vdW-DF2 relaxation of a slab in our DFT code, 5 runs (76 atoms): 58 to 74 s each on 16 vCPUs (AMD EPYC).", "rev-vdW-DF2 single point on a slab in our DFT code, with a search for lower electronic states, 4 runs (76 to 86 atoms): 16 to 482 s each on 16 vCPUs (AMD EPYC, Intel Xeon).", "a search for a fragment's poses with the learned potential PET-MAD (74 atoms): 613 s on 16 vCPUs (AMD EPYC).", "a search for a step's saddles with the learned potential PET-MAD, 2 runs (74 to 86 atoms): 274 to 931 s each on 16 vCPUs (AMD EPYC).", "a search for a fragment's poses among spectators with the learned potential PET-MAD (86 atoms): 701 s on 16 vCPUs (Intel Xeon).", "rev-vdW-DF2 search for a saddle and its ends in our DFT code, with the learned potential PET-MAD choosing the steps (86 atoms): 1,212 s on 16 vCPUs (Intel Xeon).", "r²SCAN+rVV10 single point on a slab in our DFT code, with a search for lower electronic states, 2 runs (76 to 86 atoms): 143 to 276 s each on 16 vCPUs (AMD EPYC, Intel Xeon).", "optB88-vdW single point on a slab in our DFT code, with a search for lower electronic states, 2 runs (76 to 86 atoms): 33 to 106 s each on 16 vCPUs (AMD EPYC, Intel Xeon).", "RPBE single point on a slab in our DFT code, with a search for lower electronic states, 2 runs (76 to 86 atoms): 22 to 46 s each on 16 vCPUs (AMD EPYC).", "rev-vdW-DF2 force constants of an adsorbate by finite differences in our DFT code, 2 runs (86 atoms): 321 to 455 s each on 16 vCPUs (AMD EPYC, Intel Xeon)."]}